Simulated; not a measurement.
{"material": "amorphous ErLaO₃ on Si", "family": "amorphous insulators on silicon, germanium and other cubic channels", "design": {"channel": "Si", "host": "La", "guest": "Er", "share": 0.5, "nitrogen": 0}, "what": "one periodic stack of amorphous ErLaO₃ and Si(001), with two interfaces", "formula": "Er21La21O79Si88", "method": "A stack is periodic, with two abrupt interfaces on Si(001), and has no native oxide, interlayer, hydrogen or fixed charge. The insulator has just enough extra anions to take the electrons of the faces' cut bonds. The insulator was melted and quenched between the faces by the learned potential PET-MAD, with every mass set to 25 u, under restraints that keep the channel whole, its back bonds free of anions, the anions apart and the film unpolarised. Then r²SCAN relaxed it for up to about eight steps at one k-point, with the channel's inner planes held, and lined up the two sides by the potentials at their atoms. The insulator's edges are medians over 6 cells of the glass alone, which PET-MAD quenched and r²SCAN relaxed. They are from PBE0 with 1/ε∞ of exact exchange, in one snapshot of PET-MAD's zero-point and 300 K vibrations. The channel's edges are HSE06's at r²SCAN's lattice, with the valence edge raised as spin–orbit coupling raises r²SCAN's. The code is our DFT code, but for the channel's lattice and spin–orbit shift and the glass's ε∞, which are VASP's.", "check_against_measurements": {"summary": "This method failed its check, against internal photoemission from one group on 12 channels and photoemission from seven groups on silicon. Between channels, a change in the insulator's conduction edge over the channel's valence edge was 0.68 eV off (root mean square), where 0.5 was allowed and predicting no change gives 0.70. A change of insulator was 0.69 eV off for electrons, against 0.64, and 0.87 for holes, against 0.92. Without silica, both were about twice as far off as predicting no change. Against internal photoemission, the conduction edges of insulators other than silica lay 0.5 eV too low on silicon, on average, and 0.5 eV too high on germanium. Barriers for holes were 0.7 eV too high on average, and Al₂O₃'s and HfO₂'s on silicon 0.9 to 2.3 eV too high. Nine of the alloy channels weren't compared, SiGe among them. The channel's gap, which the barrier for electrons subtracts, is unchecked, as are the density, the permittivity and the bonds.", "properties": {}}, "known_limit": "Where our DFT code holds a lanthanide's 4f shell in the core, it uses pslibrary's PAW files with an added f projector. That projector was set by agreement with VASP, so a repeat in VASP isn't wholly independent.", "caveats": ["The potential feels no long-range field, and it sets where the ions near the interface end up, and so the interface's dipole. Melting eight pairs again in r²SCAN moved their mean barriers by up to 0.7 eV, and the standard errors leave that out.", "A stack has a gap if r²SCAN gives it over 0.3 eV at its one k-point. The others are averaged in, and the mean is unsound if they are the majority.", "The learned potential treated Er as Y. DFT has Er with its 4f shell in the core, so the edges leave out any 4f levels.", "By our own rule, a cell is partly crystallised if its cations' strongest Bragg peak is over half a perfect crystal's. Glassy ones have 0.15 to 0.4 of it, and some lie between.", "The hybrid's gaps of these glasses can miss those of real films by about 2 eV either way. Silica's is 9.9 eV against a measured 8.9 (Afanas'ev and Stesmans, 2000)."], "against_photoemission": "This very pair wasn't compared. In the check's AlLaO₃ on Si, the insulator's conduction edge over the channel's valence edge is within 0.1 eV of one group's measured value, and the barrier for holes is 0.36 eV above what follows from that group's gap of the insulator. In the check's LaLuO₃ on Si, the insulator's conduction edge over the channel's valence edge is 0.12 eV below one group's measured value, and the barrier for holes is 0.21 eV above what follows from that group's gap of the insulator. In the check's LaScO₃ on Si, the insulator's conduction edge over the channel's valence edge is 0.18 eV below one group's measured value, and the barrier for holes is within 0.1 eV of what follows from that group's gap of the insulator. This design may miss by another amount.", "this_stack": {"electron_barrier_ev": 1.739, "hole_barrier_ev": 2.418, "r2scan_gap_at_one_k_point_ev": 1.274}, "mean_of_all_stacks": {"electron_barrier_ev": 1.56, "hole_barrier_ev": 2.596, "percent_with_a_gap": 100.0}, "partly_crystallised": false, "strongest_bragg_peak_of_the_cations": 0.424, "mean_atom_of_the_channel_faces": {"bonds_to_insulator_anions": 2.0, "bonds_to_insulator_cations": 0.0, "bonds_along_the_face": 0.0, "share_with_under_four_bonds": 0.0}, "largest_force_left_ev_angstrom": 0.081, "quench_ps": 13.8, "structure_from_learned_potential": {"lattice_angstrom": [[10.88, 0.0, 0.0], [0.0, 10.88, 0.0], [0.0, 0.0, 32.075]], "sites_fractional": [["Si", 0.9866, 0.9898, 0.4232], ["Si", 0.2806, 0.2718, 0.4261], ["Si", 0.9926, 0.478, 0.4308], ["Si", 0.2821, 0.7537, 0.426], ["Si", 0.4811, 0.9862, 0.4271], ["Si", 0.7835, 0.2716, 0.4199], ["Si", 0.4853, 0.4856, 0.419], ["Si", 0.7672, 0.7918, 0.4282], ["Si", 0.1283, 0.3737, 0.3847], ["Si", 0.3768, 0.1253, 0.3836], ["Si", 0.1294, 0.8682, 0.3866], ["Si", 0.38, 0.6268, 0.3775], ["Si", 0.6307, 0.3738, 0.3806], ["Si", 0.8839, 0.126, 0.3785], ["Si", 0.6274, 0.8856, 0.3821], ["Si", 0.8787, 0.6307, 0.3901], ["Si", 0.0071, 0.2539, 0.3387], ["Si", 0.2482, 0.9989, 0.3416], ["Si", 0.0016, 0.748, 0.3424], ["Si", 0.2479, 0.4993, 0.3393], ["Si", 0.5021, 0.2481, 0.3395], ["Si", 0.7511, 0.005, 0.3383], ["Si", 0.5067, 0.7554, 0.3385], ["Si", 0.7547, 0.5084, 0.3415], ["Si", 0.125, 0.125, 0.2968], ["Si", 0.375, 0.375, 0.2968], ["Si", 0.125, 0.625, 0.2968], ["Si", 0.375, 0.875, 0.2968], ["Si", 0.625, 0.125, 0.2968], ["Si", 0.875, 0.375, 0.2968], ["Si", 0.625, 0.625, 0.2968], ["Si", 0.875, 0.875, 0.2968], ["Si", 0.0, 0.0, 0.2544], ["Si", 0.25, 0.25, 0.2544], ["Si", 0.0, 0.5, 0.2544], ["Si", 0.25, 0.75, 0.2544], ["Si", 0.5, 0.0, 0.2544], ["Si", 0.75, 0.25, 0.2544], ["Si", 0.5, 0.5, 0.2544], ["Si", 0.75, 0.75, 0.2544], ["Si", 0.125, 0.375, 0.212], ["Si", 0.375, 0.125, 0.212], ["Si", 0.125, 0.875, 0.212], ["Si", 0.375, 0.625, 0.212], ["Si", 0.625, 0.375, 0.212], ["Si", 0.875, 0.125, 0.212], ["Si", 0.625, 0.875, 0.212], ["Si", 0.875, 0.625, 0.212], ["Si", 0.0, 0.25, 0.1696], ["Si", 0.25, 0.0, 0.1696], ["Si", 0.0, 0.75, 0.1696], ["Si", 0.25, 0.5, 0.1696], ["Si", 0.5, 0.25, 0.1696], ["Si", 0.75, 0.0, 0.1696], ["Si", 0.5, 0.75, 0.1696], ["Si", 0.75, 0.5, 0.1696], ["Si", 0.125, 0.125, 0.1272], ["Si", 0.375, 0.375, 0.1272], ["Si", 0.125, 0.625, 0.1272], ["Si", 0.375, 0.875, 0.1272], ["Si", 0.625, 0.125, 0.1272], ["Si", 0.875, 0.375, 0.1272], ["Si", 0.625, 0.625, 0.1272], ["Si", 0.875, 0.875, 0.1272], ["Si", 0.9996, 0.9984, 0.085], ["Si", 0.2488, 0.2495, 0.0837], ["Si", 0.9995, 0.4991, 0.0834], ["Si", 0.2503, 0.7487, 0.0824], ["Si", 0.5003, 0.9987, 0.0824], ["Si", 0.7503, 0.2486, 0.0839], ["Si", 0.494, 0.5066, 0.0849], ["Si", 0.7437, 0.755, 0.0858], ["Si", 0.1238, 0.3724, 0.0392], ["Si", 0.3703, 0.1206, 0.0398], ["Si", 0.1142, 0.8674, 0.0411], ["Si", 0.3774, 0.6295, 0.0368], ["Si", 0.6185, 0.3778, 0.0452], ["Si", 0.8744, 0.1182, 0.0413], ["Si", 0.6268, 0.875, 0.0382], ["Si", 0.8625, 0.6248, 0.0455], ["Si", 0.02, 0.2169, 0.999], ["Si", 0.2247, 0.0048, 0.9993], ["Si", 0.9596, 0.7605, 0.0008], ["Si", 0.2666, 0.4819, 0.9965], ["Si", 0.4783, 0.2754, 0.0025], ["Si", 0.7701, 0.9816, 0.9946], ["Si", 0.533, 0.7294, 0.9921], ["Si", 0.7277, 0.5139, 0.0023], ["O", 0.2231, 0.8565, 0.7498], ["O", 0.2834, 0.0974, 0.6957], ["O", 0.0565, 0.8796, 0.9026], ["Er", 0.171, 0.4262, 0.6086], ["O", 0.7935, 0.44, 0.9649], ["O", 0.7887, 0.9862, 0.772], ["La", 0.9695, 0.6123, 0.5431], ["Er", 0.1369, 0.9183, 0.6901], ["O", 0.3735, 0.376, 0.9841], ["La", 0.7469, 0.034, 0.5053], ["La", 0.6593, 0.3928, 0.5059], ["O", 0.8679, 0.8701, 0.9819], ["Er", 0.7519, 0.2557, 0.9343], ["Er", 0.6626, 0.7092, 0.5773], ["O", 0.2146, 0.5275, 0.9517], ["O", 0.5441, 0.2358, 0.959], ["O", 0.8588, 0.3733, 0.8877], ["Er", 0.1775, 0.7352, 0.9262], ["La", 0.4721, 0.2088, 0.7146], ["La", 0.2507, 0.8113, 0.5753], ["O", 0.9328, 0.0892, 0.5479], ["O", 0.6219, 0.2682, 0.8806], ["O", 0.2894, 0.6957, 0.8727], ["Er", 0.7087, 0.451, 0.8509], ["O", 0.4618, 0.9217, 0.8682], ["Er", 0.9747, 0.3002, 0.833], ["O", 0.3549, 0.3942, 0.6395], ["O", 0.1131, 0.2506, 0.6388], ["O", 0.6906, 0.7822, 0.4717], ["La", 0.4269, 0.3646, 0.9029], ["O", 0.053, 0.802, 0.5493], ["La", 0.7269, 0.7539, 0.7878], ["O", 0.7239, 0.8773, 0.8512], ["Er", 0.568, 0.737, 0.8776], ["O", 0.7376, 0.5626, 0.5362], ["O", 0.5977, 0.5774, 0.6244], ["O", 0.3103, 0.3431, 0.7382], ["O", 0.682, 0.2799, 0.6212], ["O", 0.5091, 0.7411, 0.8083], ["O", 0.126, 0.1137, 0.9836], ["O", 0.9731, 0.47, 0.5999], ["O", 0.2903, 0.6779, 0.4699], ["O", 0.111, 0.3562, 0.8809], ["O", 0.9637, 0.2537, 0.9538], ["O", 0.3248, 0.8654, 0.6474], ["La", 0.4534, 0.5349, 0.7933], ["La", 0.7706, 0.386, 0.7419], ["Er", 0.3189, 0.8246, 0.822], ["O", 0.8746, 0.3826, 0.4384], ["O", 0.8101, 0.5782, 0.7131], ["O", 0.3382, 0.1652, 0.893], ["La", 0.314, 0.183, 0.8166], ["O", 0.0435, 0.617, 0.8861], ["Er", 0.1129, 0.1336, 0.5197], ["O", 0.1433, 0.5371, 0.6749], ["O", 0.1988, 0.5733, 0.5588], ["O", 0.7845, 0.2883, 0.805], ["O", 0.7532, 0.6432, 0.8665], ["O", 0.3911, 0.8624, 0.4368], ["O", 0.4354, 0.6538, 0.7138], ["O", 0.1081, 0.2009, 0.7888], ["Er", 0.6186, 0.6061, 0.6913], ["La", 0.1131, 0.0765, 0.9002], ["O", 0.2578, 0.2326, 0.4746], ["O", 0.0068, 0.6751, 0.9633], ["La", 0.111, 0.2502, 0.7173], ["O", 0.5022, 0.1364, 0.7801], ["O", 0.7076, 0.9221, 0.5677], ["O", 0.2714, 0.0313, 0.5463], ["O", 0.4574, 0.3803, 0.5341], ["Er", 0.5214, 0.3853, 0.605], ["O", 0.2698, 0.9439, 0.9551], ["La", 0.022, 0.9953, 0.7919], ["O", 0.8733, 0.8977, 0.4402], ["La", 0.897, 0.2607, 0.6249], ["O", 0.0584, 0.5029, 0.4756], ["O", 0.7266, 0.218, 0.4625], ["O", 0.4736, 0.7463, 0.5483], ["La", 0.6963, 0.0868, 0.8264], ["O", 0.9403, 0.1009, 0.8513], ["O", 0.2548, 0.6284, 0.7908], ["Er", 0.9964, 0.4613, 0.9284], ["O", 0.7203, 0.0504, 0.953], ["O", 0.5437, 0.5417, 0.462], ["O", 0.011, 0.0516, 0.7186], ["O", 0.5269, 0.5294, 0.8684], ["O", 0.0285, 0.4785, 0.7967], ["La", 0.0695, 0.6576, 0.758], ["O", 0.1908, 0.3071, 0.5504], ["Er", 0.2592, 0.4529, 0.5086], ["La", 0.2636, 0.1089, 0.6226], ["O", 0.5779, 0.0385, 0.6769], ["O", 0.6284, 0.6139, 0.9827], ["O", 0.6707, 0.5334, 0.7871], ["O", 0.5057, 0.7892, 0.9466], ["O", 0.8571, 0.7242, 0.6023], ["O", 0.1063, 0.95, 0.6204], ["Er", 0.9272, 0.9218, 0.5899], ["O", 0.8282, 0.0518, 0.6357], ["O", 0.6516, 0.7995, 0.7144], ["O", 0.6306, 0.1781, 0.5381], ["O", 0.9158, 0.3288, 0.692], ["O", 0.5189, 0.0313, 0.4735], ["Er", 0.4277, 0.1651, 0.5274], ["O", 0.3749, 0.3915, 0.4363], ["O", 0.5652, 0.4123, 0.7104], ["O", 0.038, 0.0657, 0.4618], ["O", 0.205, 0.9963, 0.8345], ["O", 0.4504, 0.1735, 0.5957], ["O", 0.9537, 0.7761, 0.8056], ["Er", 0.3277, 0.4962, 0.6964], ["La", 0.7981, 0.9603, 0.7012], ["Er", 0.1779, 0.5222, 0.8456], ["O", 0.9836, 0.7891, 0.6982], ["Er", 0.9065, 0.7705, 0.8733], ["O", 0.3416, 0.3899, 0.8355], ["La", 0.4367, 0.8726, 0.7067], ["Er", 0.6337, 0.0843, 0.6104], ["La", 0.9401, 0.6071, 0.6588], ["La", 0.4679, 0.0195, 0.9269], ["Er", 0.4952, 0.7308, 0.485]]}, "structure_after_r2scan": {"lattice_angstrom": [[10.88, 0.0, 0.0], [0.0, 10.88, 0.0], [0.0, 0.0, 32.075]], "sites_fractional": [["Si", 0.9866, 0.9888, 0.4235], ["Si", 0.2791, 0.2722, 0.4265], ["Si", 0.994, 0.4757, 0.4312], ["Si", 0.2835, 0.7555, 0.4264], ["Si", 0.4817, 0.9876, 0.4275], ["Si", 0.7841, 0.2706, 0.4206], ["Si", 0.4831, 0.4854, 0.4196], ["Si", 0.7664, 0.7921, 0.4282], ["Si", 0.1282, 0.3736, 0.3846], ["Si", 0.3763, 0.1257, 0.3839], ["Si", 0.1292, 0.8679, 0.3869], ["Si", 0.3797, 0.6275, 0.3777], ["Si", 0.6305, 0.3737, 0.3814], ["Si", 0.8842, 0.1259, 0.3789], ["Si", 0.628, 0.8868, 0.3823], ["Si", 0.8795, 0.6303, 0.3911], ["Si", 0.0068, 0.2537, 0.3386], ["Si", 0.2482, 0.9986, 0.3415], ["Si", 0.0012, 0.7477, 0.3424], ["Si", 0.2483, 0.4992, 0.3392], ["Si", 0.5022, 0.2484, 0.3397], ["Si", 0.7516, 0.0054, 0.3382], ["Si", 0.5071, 0.756, 0.3386], ["Si", 0.755, 0.508, 0.3419], ["Si", 0.125, 0.125, 0.2968], ["Si", 0.375, 0.375, 0.2968], ["Si", 0.125, 0.625, 0.2968], ["Si", 0.375, 0.875, 0.2968], ["Si", 0.625, 0.125, 0.2968], ["Si", 0.875, 0.375, 0.2968], ["Si", 0.625, 0.625, 0.2968], ["Si", 0.875, 0.875, 0.2968], ["Si", 0.0, 0.0, 0.2544], ["Si", 0.25, 0.25, 0.2544], ["Si", 0.0, 0.5, 0.2544], ["Si", 0.25, 0.75, 0.2544], ["Si", 0.5, 0.0, 0.2544], ["Si", 0.75, 0.25, 0.2544], ["Si", 0.5, 0.5, 0.2544], ["Si", 0.75, 0.75, 0.2544], ["Si", 0.125, 0.375, 0.212], ["Si", 0.375, 0.125, 0.212], ["Si", 0.125, 0.875, 0.212], ["Si", 0.375, 0.625, 0.212], ["Si", 0.625, 0.375, 0.212], ["Si", 0.875, 0.125, 0.212], ["Si", 0.625, 0.875, 0.212], ["Si", 0.875, 0.625, 0.212], ["Si", 0.0, 0.25, 0.1696], ["Si", 0.25, 0.0, 0.1696], ["Si", 0.0, 0.75, 0.1696], ["Si", 0.25, 0.5, 0.1696], ["Si", 0.5, 0.25, 0.1696], ["Si", 0.75, 0.0, 0.1696], ["Si", 0.5, 0.75, 0.1696], ["Si", 0.75, 0.5, 0.1696], ["Si", 0.125, 0.125, 0.1272], ["Si", 0.375, 0.375, 0.1272], ["Si", 0.125, 0.625, 0.1272], ["Si", 0.375, 0.875, 0.1272], ["Si", 0.625, 0.125, 0.1272], ["Si", 0.875, 0.375, 0.1272], ["Si", 0.625, 0.625, 0.1272], ["Si", 0.875, 0.875, 0.1272], ["Si", 0.9998, 0.9985, 0.0853], ["Si", 0.2489, 0.2494, 0.0834], ["Si", 0.0005, 0.4981, 0.0837], ["Si", 0.2509, 0.7485, 0.0824], ["Si", 0.5, 0.9991, 0.0824], ["Si", 0.7506, 0.2484, 0.0842], ["Si", 0.4943, 0.5068, 0.0847], ["Si", 0.7438, 0.7545, 0.0858], ["Si", 0.1239, 0.3724, 0.0388], ["Si", 0.3708, 0.1209, 0.0393], ["Si", 0.1143, 0.867, 0.0416], ["Si", 0.3775, 0.6298, 0.0363], ["Si", 0.6195, 0.3773, 0.0456], ["Si", 0.8751, 0.1194, 0.0418], ["Si", 0.6267, 0.8762, 0.0384], ["Si", 0.8631, 0.6225, 0.0461], ["Si", 0.0194, 0.2172, 0.9988], ["Si", 0.2229, 0.0045, 0.9993], ["Si", 0.9595, 0.7594, 0.0019], ["Si", 0.2667, 0.4817, 0.9963], ["Si", 0.4801, 0.2766, 0.0023], ["Si", 0.7724, 0.9829, 0.9955], ["Si", 0.5351, 0.7291, 0.9925], ["Si", 0.7288, 0.512, 0.0025], ["O", 0.2165, 0.85, 0.7459], ["O", 0.2834, 0.0875, 0.6941], ["O", 0.0515, 0.8764, 0.9021], ["Er", 0.1687, 0.4184, 0.6084], ["O", 0.7922, 0.4383, 0.9644], ["O", 0.7856, 0.9847, 0.7704], ["La", 0.9703, 0.6028, 0.543], ["Er", 0.1279, 0.9141, 0.6879], ["O", 0.3754, 0.3772, 0.984], ["La", 0.7456, 0.029, 0.5057], ["La", 0.655, 0.3899, 0.5043], ["O", 0.8681, 0.8692, 0.9836], ["Er", 0.7524, 0.257, 0.9333], ["Er", 0.6635, 0.7006, 0.5758], ["O", 0.2131, 0.5273, 0.9517], ["O", 0.5486, 0.2383, 0.9591], ["O", 0.8582, 0.3739, 0.8867], ["Er", 0.1685, 0.7331, 0.9267], ["La", 0.4692, 0.2013, 0.7112], ["La", 0.2526, 0.8015, 0.5732], ["O", 0.9358, 0.0812, 0.5478], ["O", 0.6249, 0.2688, 0.8798], ["O", 0.2839, 0.6966, 0.8749], ["Er", 0.7088, 0.4502, 0.85], ["O", 0.4605, 0.9129, 0.8687], ["Er", 0.9755, 0.3036, 0.832], ["O", 0.3546, 0.3868, 0.6374], ["O", 0.11, 0.2451, 0.6383], ["O", 0.6876, 0.7816, 0.4714], ["La", 0.4288, 0.3631, 0.9017], ["O", 0.0515, 0.7924, 0.5506], ["La", 0.7226, 0.7515, 0.7869], ["O", 0.7247, 0.875, 0.8508], ["Er", 0.5733, 0.734, 0.8775], ["O", 0.7382, 0.5543, 0.5364], ["O", 0.5931, 0.571, 0.622], ["O", 0.3078, 0.3369, 0.7365], ["O", 0.6756, 0.2713, 0.6236], ["O", 0.5082, 0.7382, 0.8101], ["O", 0.124, 0.1129, 0.9836], ["O", 0.9731, 0.4617, 0.5996], ["O", 0.2913, 0.6823, 0.4708], ["O", 0.1072, 0.3588, 0.8807], ["O", 0.9618, 0.2559, 0.954], ["O", 0.3174, 0.8561, 0.6441], ["La", 0.4504, 0.5347, 0.7922], ["La", 0.7587, 0.3817, 0.7396], ["Er", 0.3208, 0.821, 0.8257], ["O", 0.8761, 0.3805, 0.4395], ["O", 0.7968, 0.5708, 0.7096], ["O", 0.3393, 0.1641, 0.8914], ["La", 0.312, 0.186, 0.814], ["O", 0.0398, 0.6173, 0.8867], ["Er", 0.1135, 0.1292, 0.5195], ["O", 0.1434, 0.522, 0.6746], ["O", 0.1996, 0.5622, 0.5592], ["O", 0.7873, 0.2924, 0.8045], ["O", 0.7543, 0.6408, 0.8651], ["O", 0.3932, 0.8633, 0.4375], ["O", 0.428, 0.6452, 0.7126], ["O", 0.1049, 0.2019, 0.788], ["Er", 0.6099, 0.603, 0.6881], ["La", 0.1131, 0.0731, 0.8983], ["O", 0.255, 0.2334, 0.4754], ["O", 0.007, 0.6721, 0.9649], ["La", 0.1068, 0.2472, 0.7154], ["O", 0.5039, 0.1422, 0.7788], ["O", 0.708, 0.9162, 0.5672], ["O", 0.2706, 0.0296, 0.5452], ["O", 0.4523, 0.3708, 0.5343], ["Er", 0.5198, 0.3758, 0.6034], ["O", 0.2676, 0.9417, 0.9554], ["La", 0.0213, 0.995, 0.7904], ["O", 0.8719, 0.8984, 0.4411], ["La", 0.894, 0.2526, 0.624], ["O", 0.0619, 0.4965, 0.4762], ["O", 0.7288, 0.2161, 0.4635], ["O", 0.4772, 0.7416, 0.5473], ["La", 0.6974, 0.0887, 0.8252], ["O", 0.9428, 0.105, 0.8506], ["O", 0.2554, 0.6357, 0.7945], ["Er", 0.9934, 0.4586, 0.927], ["O", 0.7265, 0.0549, 0.954], ["O", 0.5403, 0.5424, 0.4628], ["O", 0.0094, 0.0461, 0.7173], ["O", 0.5304, 0.5286, 0.8689], ["O", 0.036, 0.4805, 0.7988], ["La", 0.0775, 0.6594, 0.7577], ["O", 0.1855, 0.3003, 0.5511], ["Er", 0.258, 0.4401, 0.5096], ["La", 0.2593, 0.102, 0.6205], ["O", 0.5751, 0.0317, 0.6748], ["O", 0.6303, 0.6135, 0.9839], ["O", 0.6682, 0.53, 0.7869], ["O", 0.5121, 0.7874, 0.9464], ["O", 0.8531, 0.719, 0.6024], ["O", 0.0981, 0.9487, 0.6202], ["Er", 0.9255, 0.9156, 0.5887], ["O", 0.8243, 0.0443, 0.6341], ["O", 0.6442, 0.7917, 0.7134], ["O", 0.6301, 0.173, 0.5398], ["O", 0.9092, 0.3217, 0.6917], ["O", 0.5163, 0.0352, 0.4742], ["Er", 0.4286, 0.16, 0.5275], ["O", 0.3727, 0.3922, 0.4376], ["O", 0.5541, 0.4138, 0.7081], ["O", 0.0403, 0.0626, 0.4623], ["O", 0.2067, 0.9926, 0.833], ["O", 0.4496, 0.1672, 0.5952], ["O", 0.9534, 0.7749, 0.8045], ["Er", 0.3294, 0.4845, 0.6939], ["La", 0.7931, 0.9509, 0.6993], ["Er", 0.1762, 0.5246, 0.8468], ["O", 0.9806, 0.7832, 0.6969], ["Er", 0.9068, 0.7681, 0.8704], ["O", 0.3376, 0.3928, 0.835], ["La", 0.4259, 0.8646, 0.7041], ["Er", 0.6326, 0.0789, 0.6094], ["La", 0.937, 0.5993, 0.6583], ["La", 0.4665, 0.0166, 0.9261], ["Er", 0.4942, 0.7286, 0.4842]]}, "definitions": "The barrier for holes is the channel's valence edge less the insulator's, and that for electrons is the insulator's conduction edge less the channel's. By our own rule, the glass's valence edge passes over one filled level for every 20 anions, which in oxides usually puts it 0.2 to 0.7 eV under the highest, and with nitrogen can put it further. Its conduction edge passes over up to as many empty levels that are spread over fewer than ten atoms.", "run_times": ["r²SCAN and HSE06 on the channel's crystal in our DFT code (8 atoms): 26 s on 16 vCPUs (Intel Xeon).", "melt, quench and vibrations of the glass with PET-MAD, 6 runs (95 atoms): 1,149 to 1,726 s each on 4 vCPUs (AMD EPYC).", "r²SCAN relaxation of the glass in our DFT code, 6 runs (95 atoms): 202 to 546 s each on 16 vCPUs (AMD EPYC, Intel Xeon).", "levels of the glass in our DFT code, once with HSE06 and twice with dielectric-dependent PBE0, 6 runs (95 atoms): 272 to 396 s each on 16 vCPUs (AMD EPYC).", "melt and quench of the insulator on the channel with PET-MAD, 10 runs (209 atoms): 539 to 1,199 s each on 16 vCPUs (AMD EPYC, Intel Xeon).", "r²SCAN relaxation of the stack in our DFT code, 10 runs (209 atoms): 156 to 407 s each on 16 vCPUs (AMD EPYC, Intel Xeon)."]}